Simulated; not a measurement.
{"formula": "In2BP3O12", "space_group": "P6_3/m", "property": "Seebeck coefficient against doping and temperature", "of": {"carriers": "holes"}, "method": {"name": "Boltzmann equation at a constant relaxation time, on HSE06's bands with spin–orbit coupling, as our own script fitted them to its levels and r²SCAN's", "program": "The DFT code and BoltzTraP2 26.3.1", "known_error": "In our only tests with gaps over 1 eV in r²SCAN, on three oxides and TiCoSb, whose gaps reach 2.2 eV, it fell short of all 14 measured coefficients, typically by a third."}, "notes": ["BoltzTraP2 interpolated the bands from 33 k-points that symmetry leaves distinct, and misses further points near the edges by about 3 meV.", "Each mass is that of one parabolic band with as many holes and the same conductivity or Seebeck coefficient.", "The values without an axis are for grains of all orientations side by side.", "While one sign of carrier conducts, the coefficient depends on how the relaxation time changes with energy, and not on its length. The second set of values has scattering in proportion to the density of states, which in doped crystals missed measurements by more, nearly always falling short, and sometimes had the wrong sign.", "Doping only moves the Fermi level in the static crystal's bands, which is crude at 10²¹ per cm³. Phonon drag and polarons are left out, and whether the crystal can be so doped or so heated isn't calculated.", "The remaining notes are on the crystal's structure and ground state.", "The gap in r²SCAN is typically 20 to 30% too narrow, by our tests."], "caution": "Some of these results are doubtful; see the notes after them.", "structure": {"cell": {"a": 8.205, "c": 7.8}, "sites": [["In", "4f", "1/3", "2/3", 0.0447], ["B", "2a", 0, 0, 0.25], ["P", "6h", 0.3501, 0.0417, 0.25], ["O", "6h", 0.0612, 0.1878, 0.25], ["O", "6h", 0.1244, 0.5131, 0.25], ["O", "12i", 0.1542, 0.735, 0.5866]], "relaxed_in": "r²SCAN", "starting_structure": "a measured one from the Crystallography Open Database"}, "values": {"net_doping_per_cm3": [1e+18, 1e+19, 1e+20, 1e+21], "seebeck_coefficient_microvolt_per_K": {"300 K": [756, 558, 360, 169], "600 K": [831, 633, 435, 238], "900 K": [870, 672, 473, 276]}, "seebeck_coefficient_with_scattering_by_density_of_states_microvolt_per_K": {"300 K": [688, 490, 293, 109], "600 K": [802, 604, 407, 216], "900 K": [874, 676, 478, 286]}, "seebeck_coefficient_by_axis_microvolt_per_K": {"a": {"300 K": [742, 544, 346, 155], "600 K": [834, 636, 438, 244], "900 K": [884, 686, 488, 292]}, "c": {"300 K": [770, 571, 374, 182], "600 K": [828, 630, 432, 233], "900 K": [856, 658, 459, 260]}}, "conductivity_over_relaxation_time_1e18_per_ohm_m_s": {"300 K": [0.0027, 0.027, 0.26, 2.2], "600 K": [0.0014, 0.014, 0.14, 1.2], "900 K": [0.00097, 0.0097, 0.097, 0.92]}, "conductivity_over_relaxation_time_by_axis_1e18_per_ohm_m_s": {"a": {"300 K": [0.002, 0.02, 0.2, 1.6], "600 K": [0.00097, 0.0097, 0.096, 0.88], "900 K": [0.00072, 0.0072, 0.071, 0.68]}, "c": {"300 K": [0.004, 0.04, 0.4, 3.5], "600 K": [0.0022, 0.022, 0.22, 2.0], "900 K": [0.0015, 0.015, 0.15, 1.4]}}, "fermi_level_below_the_valence_band_top_eV": {"300 K": [-0.17, -0.11, -0.05, 0.02], "600 K": [-0.41, -0.29, -0.17, -0.05], "900 K": [-0.66, -0.48, -0.3, -0.12]}, "conductivity_mass_in_electron_masses": {"300 K": [10, 11, 11, 13], "600 K": [21, 21, 21, 23], "900 K": [29, 29, 29, 31]}, "seebeck_mass_in_electron_masses": {"300 K": [7.6, 7.6, 7.6, 7.3], "600 K": [6.8, 6.8, 6.8, 6.6], "900 K": [6.1, 6.1, 6.1, 6.0]}, "highest_power_factor_over_relaxation_time_1e10_W_per_m_K2_s": {"300 K": 6.5, "600 K": 7.1, "900 K": 7.0}, "doping_at_that_power_factor_per_cm3": {"300 K": 8e+20, "600 K": 1e+21, "900 K": 1e+21}, "seebeck_coefficient_at_that_power_factor_microvolt_per_K": {"300 K": 184, "600 K": 238, "900 K": 276}, "gap_of_these_bands_eV": 6.05}, "ground_state": {"method": "r²SCAN", "program": "dft", "energy_above_hull_meV_per_atom": 11, "magnetic_order": "none"}, "notes_on_the_results": {"notes": ["The holes are so heavy that they may hop rather than move in bands, which the calculation assumes.", "The bands are r²SCAN's, corrected by a fit to HSE06's own levels at 34 k-points. Near the edges the fit misses a point that is left out of it by about 1 meV, on average.", "The bands have a gap of 6.05 eV, against a gap of 4.86 eV in r²SCAN with spin–orbit coupling.", "Within 0.3 eV of their top, the valence bands have maxima at Γ (one valley, shared by 2 bands), at K (2 valleys, 0.06 eV lower), at M (one valley, 0.08 eV lower), at Γ (one valley, 0.12 eV lower) and further off at other points. Valleys with a barrier of under 15 meV between them count as one.", "The highest power factor is sought among the dopings of 10¹⁷ to 10²¹ per cm³ that give the coefficient the carriers' own sign, and leave the Fermi level within 0.5 eV of the gap. At 600 and 900 K it is still rising at one of those limits."]}, "run_times": {"this_property": ["r²SCAN+SOC single point with band energies, 4 runs (36 atoms, 3×3×3 k-mesh): from 14 s (bands at 3 k-points) to 59 s (bands at 35 k-points) on 16 vCPUs (AMD EPYC), summing to 2.0 min.", "Gaussian-process model of a hybrid's correction to the bands, 3 runs: 1 to 2 s each on 4 vCPUs (AMD EPYC), summing to 5 s.", "HSE06+SOC single point with band energies, 5 runs (36 atoms, 12 k-points, bands at 6 k-points, light settings): 2.4 to 2.7 min each on 32 vCPUs (AMD EPYC), summing to 13 min.", "BoltzTraP2, band interpolation and Boltzmann transport (36 atoms, 20 bands, 33 irreducible k-points): 6 s on 4 vCPUs (AMD EPYC).", "BoltzTraP2, band interpolation and search for valleys (36 atoms, 20 bands, 33 irreducible k-points): 2 s on 4 vCPUs (AMD EPYC).", "Together these used 7.3 vCPU-hours."]}}